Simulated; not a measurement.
{"formula": "Li4GeRuO6", "space_group": "C2", "property": "Mössbauer parameters", "of": {"nucleus": "99Ru"}, "method": {"name": "r²SCAN", "program": "dft", "known_error": "In our tests its isomer shifts missed 11 measured ones by 0.06 mm/s on average, of a range of 1.9."}, "notes": ["The parameters are for atoms at rest. Velocities are for the γ ray of 89.4 keV. The coupling is eQVzz, for the excited level's tabulated quadrupole moment Q of +231 mb (Stone, IAEA, INDC(NDS)-0833, 2021).", "The hyperfine field rests on the calculated magnetic order, leaves out its orbital and dipolar parts, which can be as large, and isn't given as a value. In our tests on two oxides, with parallel spins, it was 0.9 and 2.9 times the measured one.", "The isomer shift is against Ru metal, from the density at the nucleus by a straight line that is fitted to the measured shifts of 11 sites. Four of those are complex ions, which we calculated in salts of our own choice. We haven't compared this nucleus's calculated couplings with measured ones.", "The gradients are those of the magnetic state, whose order, uneven filling of the orbitals or slight distortion can give a site a gradient or an asymmetry that the structure's symmetry forbids.", "The gradient at Ru depends on how its open d shell is filled, which spin–orbit coupling, left out here, can change. In our tests on four salts of Fe with nearly degenerate d orbitals, the splittings were mostly 1.6 to 3 times too large.", "The remaining notes are on the crystal's structure and ground state.", "r²SCAN can choose the wrong magnetic order, or give one to a crystal that really has none."], "caution": "The crystal's structure or ground state is in some doubt; see the notes after the results.", "structure": {"cell": {"a": 5.071, "b": 8.764, "c": 5.059, "beta": 109.91}, "sites": [["Li", "2a", 0, 0, 0], ["Li", "2a", 0, 0.3255, 0], ["Li", "2a", 0, 0.6625, 0], ["Li", "2b", 0, 0.1628, 0.5], ["Ge", "2b", 0, 0.4955, 0.5], ["Ru", "2b", 0, 0.8297, 0.5], ["O", "4c", 0.2191, 0.6553, 0.7291], ["O", "4c", 0.2344, 0.4876, 0.276], ["O", "4c", 0.2447, 0.3447, 0.727]], "relaxed_in": "r²SCAN", "starting_structure": "a calculated one from the Open Quantum Materials Database"}, "values": {"sites": {"Ru": {"isomer_shift_mm_per_s": -0.24, "quadrupole_coupling_mm_per_s": -1.51, "Vzz_1e21_V_per_m2": -19.5, "asymmetry": 0.05, "Vzz_axis": "at 58° to its shortest bond (to O)", "contact_hyperfine_field_T": null}}}, "ground_state": {"method": "r²SCAN", "program": "dft", "energy_above_hull_meV_per_atom": 12, "magnetic_order": "ferromagnetic", "kind_of_order_is_decided_in_this_method": false}, "notes_on_the_results": {"notes": ["At Ru the calculation gives a contact hyperfine field of −37.2 T, counted as positive along the crystal's net spin moment.", "By Löwdin's projections, Ru's d orbitals hold 6.24 electrons, and dxy + dx²−y² − (dxz + dyz)/2 − dz² is −0.61, with z along the axis of Vzz. These counts move charge from anions to cations, so they compare only between sites with like neighbours, and to about 0.03 electron. A positive imbalance makes Vzz more positive, but uneven p orbitals, which aren't counted, often outweigh it.", "The remaining notes are on the crystal's structure and ground state.", "The magnetic order is undecided, since the lowest states are too close to rank with confidence.", "The gap depends on the order: in r²SCAN and on the same k-points, another state, with opposed spins and no net moment, has a gap that is 0.10 eV wider.", "Without a U, the gap in r²SCAN of a compound with moments on an open d shell can be several times too narrow.", "The ground state leaves out spin–orbit coupling, which is strong on Ru, and can change or remove the moments, and with them the order and any gap."]}, "run_times": {"this_property": ["r²SCAN single point with electric field gradients (12 atoms, 450 k-points, spin-polarised): 32 s on 16 vCPUs (Intel Xeon).", "r²SCAN single point (12 atoms, 450 k-points, spin-polarised): 31 s on 16 vCPUs (Intel Xeon).", "Together these used 17 vCPU-minutes."]}}